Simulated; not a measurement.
{"step": "Si2H6* + F* → SiH3SiH2* + HF*", "face": "Mo₃Si(110)", "about": "Part of a network of reactions for the thermal atomic layer deposition of Mo3Si on itself. The slab was cut from the crystal at rev-vdW-DF2's lattice (a = 4.891 Å), and is 6.7 Å thick, with its lowest 44% of atoms held and Si outermost. In rev-vdW-DF2 it had the lowest surface energy of 15 endings of 5 low-index faces that aren't polar, each in its smallest cell, at chemical potentials midway between those of the film's equilibria with its two neighbouring solids. In rev-vdW-DF2's tests of this slab with Cl, CO and an adatom, a finer k-mesh than the energies' moved an energy of adsorption by up to 0.008 eV (0.5%), a wider cell (where the site was the same) by 0.005 eV (0.3%), and more held layers by 0.05 eV (3.1%), where the percentages are of those energies' mean size.", "method": "Plane-wave PAW DFT in our DFT code. rev-vdW-DF2 made the structures and vibrations, from starts that learned potentials proposed, and r²SCAN+rVV10, optB88-vdW and RPBE are single points on those structures. optB88-vdW is close kin to rev-vdW-DF2, so their agreement shows little, and RPBE has no dispersion, so it binds large fragments too weakly. A star marks what is adsorbed. Each fragment is alone in its cell on a clean face, where a film that grows is crowded and rough. Energies are electronic, with no zero-point energy unless they say so. The slab is Mo48Si24, with its lowest 32 atoms held, in a cell of 1.35 nm² by 25 Å, with a dipole correction. Its k-mesh is 2×2 shifted for structures and 3×3 shifted for energies, which are extrapolated from a Gaussian smearing of 0.2 eV. Each energy had a search for lower electronic states. rev-vdW-DF2's also tested for a magnet, and the other methods have spin only where it found one. Wavenumbers are with the slab held still, so by the reduced mass the stretch of a bond to one of its atoms is too low, by up to about half where that atom is much the lighter. Reactants and products are each at their lowest found, and apart, from runs that aren't among those timed here. For a metal complex that any cycle doses, a whole silane, H2, O2, O3 and N2O, that is only among the forms in which it lands from the gas. Atoms count as bonded within 1.22 times the sum of their covalent radii plus 0.1 Å, and hollows of different stacking aren't told apart.", "search": "The learned potential PET-MAD began 18 scans and 40 guesses with the bonds half made, and refined the lowest, which it also tried at 24 other places. Another learned potential climbed from 32 copies of the lowest tops. DFT tried 4 of the lowest paths, and a lower one may exist. Moves between sites and conformers are taken to be faster than the step. One calculator jumped between all these structures, which is the likely cause of any warning on its trajectory's energy.", "known_errors": ["Against 15 barriers of small molecules on Ru, Rh, Ir and NiAl, derived from measurements (three are those of functionals that match molecular beams, one of them RPBE), the mean absolute error was 0.41 eV (46% of the mean size) in rev-vdW-DF2, 0.50 (55%) in r²SCAN+rVV10, 0.35 (39%) in optB88-vdW and 0.16 (18%) in RPBE. On average rev-vdW-DF2 put the 7 from the gas 0.56 eV (77%) too low, the 5 splittings on the surface 0.29 eV (31%) too low and the 3 recombinations 0.28 eV (22%) too high. In rev-vdW-DF2, 29 differences between them of over 0.2 eV (0.87 on average) were 58% off, and 86% had the right sign. So rev-vdW-DF2 missed our pass mark (0.2 eV and 25%, with differences under 50% off and 85% right in sign). RPBE met it. Trends between faces are barely tested. No measured case had a halogen, a precursor or a large ligand, or was on Mo or a silicide.", "A random 162 steps were searched again on PET-MAD alone, about three times as hard and from another seed. In rev-vdW-DF2 its top was over 0.1 eV lower (about 14% of a typical barrier) in 24, and that much higher in 11. Only 10 of the lower ones were converged saddles that lead to the products, and those were at most 0.5 eV lower.", "As a test of the program alone, VASP made r²SCAN+rVV10 single points on the same structures for 1099 steps of smaller fragments without spin. Its barriers differed from our DFT code's by a mean 0.004 eV (0.6% of their mean size), and by at most 0.03."], "outcome": "The top is a saddle that was converged on DFT's forces, with a negative curvature along its mode. DFT relaxations from its two sides gave the structures before and after it. Those could stop at 0.05 eV/Å, so either may be a shelf and no true minimum.", "top_above_the_reactants_eV": {"rev-vdW-DF2": 1.26, "r²SCAN+rVV10": 1.32, "optB88-vdW": 1.31, "RPBE": 1.37, "range": "0.11 eV, 8% of their mean size (0.06 eV without RPBE)"}, "rates": {"about": "By transition-state theory, at kT/h over the highest in free energy of the top and the two sides, with no tunnelling, diffusion or count of equivalent paths. Where two fragments meet, a constant is per site, and is to be multiplied by both coverages. The adsorbate's atoms vibrate harmonically on a rigid slab, with imaginary modes and those under 50 cm⁻¹ raised to that, which understates the entropy of what is loosely bound.", "°C": [200, 300, 400], "forward": {"rev-vdW-DF2_zero_point_change_to_the_top_eV": -0.08, "rev-vdW-DF2_prefactor_over_the_top_at_300_°C_per_s": "6.0e+12", "log10_rate_constant_per_s": {"rev-vdW-DF2": [0.2, 2.4, 4.0], "r²SCAN+rVV10": [-0.4, 1.9, 3.6], "optB88-vdW": [-0.3, 2.0, 3.7], "RPBE": [-1.0, 1.5, 3.2], "range": [1.2, 0.9, 0.8], "range_without_RPBE": [0.6, 0.5, 0.4]}}, "backward": {"rev-vdW-DF2_zero_point_change_to_the_top_eV": -0.1, "rev-vdW-DF2_prefactor_over_the_top_at_300_°C_per_s": "7.6e+11", "log10_rate_constant_per_s": {"rev-vdW-DF2": [6.3, 7.2, 7.9], "r²SCAN+rVV10": [5.3, 6.5, 7.3], "optB88-vdW": [7.2, 8.0, 8.6], "RPBE": [5.0, 6.2, 7.0], "range": [2.2, 1.8, 1.6], "range_without_RPBE": [1.9, 1.5, 1.3]}}}, "in_rev-vdW-DF2": {"apart": {"Si2H6*": "Si to 2 Mo and 2 Si; H to 1 Mo; Si to 1 Mo and 1 Si; H to 1 Si", "F*": "F to 1 Si", "HF*": "no bond to the slab", "SiH3SiH2*": "Si to 2 Mo and 1 Si; H to 1 Mo (×2); Si to 2 Mo and 2 Si"}, "along_the_path": {"before": {"eV_against_the_top_on_the_structures_mesh": -0.71, "parting_Si5–H8_Å": 1.63, "forming_H8–F9_Å": 2.65, "bonded": "Si to 2 Mo and 2 Si; H to 1 Mo; Si to 1 Mo and 1 Si; H to 1 Si; F to 1 Mo"}, "top": {"eV_against_the_top_on_the_structures_mesh": 0.0, "parting_Si5–H8_Å": 2.03, "forming_H8–F9_Å": 1.29, "bonded": "Si to 2 Mo and 2 Si; H to 1 Mo; Si to 1 Mo and 1 Si; H to 1 Si; F to 1 Mo"}, "after": {"eV_against_the_top_on_the_structures_mesh": -0.36, "parting_Si5–H8_Å": 2.8, "forming_H8–F9_Å": 0.96, "bonded": "Si to 2 Mo and 2 Si; H to 1 Mo; Si to 1 Mo and 1 Si; F to 1 Mo"}}, "at_the_top": {"bonds_to_the_slab_Å": {"Si1–Mo(s)": [2.58, 2.69], "Si1–Si(s)": [2.75, 2.77], "H4–Mo(s)": [1.84], "Si5–Si(s)": [2.3], "Si5–Mo(s)": [2.64], "H8–Si(s)": [1.86], "F9–Mo(s)": [2.17]}, "own_bonds_Å": {"Si1–H2": 1.51, "Si1–H3": 1.51, "Si1–H4": 1.68, "Si1–Si5": 2.82, "Si5–H6": 1.5, "Si5–H7": 1.49}, "bader_charge_e": -0.71, "bader_charges_e": {"Si1": 1.58, "H2": -0.63, "H3": -0.64, "H4": -0.55, "Si5": 1.32, "H6": -0.63, "H7": -0.62, "H8": 0.14, "F9": -0.68}, "work_function_eV": {"clean": 4.7, "with_it": 4.89}, "d_band_centre_of_the_bonded_atoms_when_clean_eV": -0.28, "largest_move_of_a_slab_atom_Å": 0.23, "wavenumbers_cm-1": "1123i 78 129 138 170 230 248 284 331 376 448 481 517 529 567 656 721 835 879 921 1038 1240 1482 2041 2051 2104 2140", "structure_Å": "Si1 0.00 0.00 1.73; H2 -0.14 1.16 2.68; H3 -0.01 -1.22 2.61; H4 -1.64 0.00 1.36; Si5 2.79 -0.39 1.90; H6 3.20 0.75 2.78; H7 2.51 -1.61 2.72; H8 4.57 -1.32 1.59; F9 5.47 -2.24 1.62; Mo(s) -1.55 -0.09 -0.48; Mo(s) 1.52 0.11 -0.36; Si(s) 0.07 -2.11 -0.05; Si(s) -0.04 2.15 -0.03; Si(s) 4.00 -0.63 -0.04; Mo(s) 5.63 -2.66 -0.50"}}, "run_times": ["a search for a fragment's poses with the learned potential PET-MAD (80 atoms): 496 s on 16 vCPUs (AMD EPYC).", "a search for a step's saddles with the learned potential PET-MAD (81 atoms): 2,545 s on 16 vCPUs (Intel Xeon).", "rev-vdW-DF2 search for a saddle and its ends in our DFT code, with the learned potential PET-MAD choosing the steps, 2 runs (81 atoms): 561 to 926 s each on 16 vCPUs (AMD EPYC).", "rev-vdW-DF2 relaxation of a slab in our DFT code (72 atoms): 31 s on 16 vCPUs (AMD EPYC).", "rev-vdW-DF2 single point on a slab in our DFT code, with a search for lower electronic states, 3 runs (72 to 81 atoms): 15 to 456 s each on 16 vCPUs (AMD EPYC).", "r²SCAN+rVV10 single point on a slab in our DFT code, with a search for lower electronic states, 2 runs (72 to 81 atoms): 108 to 217 s each on 16 vCPUs (AMD EPYC).", "optB88-vdW single point on a slab in our DFT code, with a search for lower electronic states, 2 runs (72 to 81 atoms): 43 to 70 s each on 16 vCPUs (AMD EPYC).", "RPBE single point on a slab in our DFT code, with a search for lower electronic states, 2 runs (72 to 81 atoms): 35 to 69 s each on 16 vCPUs (AMD EPYC).", "searches for saddles and their ends with a learned potential, and not DFT (81 atoms): 25 s on one shared H100.", "rev-vdW-DF2 force constants of an adsorbate by finite differences in our DFT code, 2 runs (81 atoms): 487 to 556 s each on 16 vCPUs (AMD EPYC, Intel Xeon)."]}